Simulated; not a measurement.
{"formula": "CsClO4", "space_group": "F-43m", "property": "effective masses", "method": {"name": "r²SCAN without spin–orbit coupling or phonons, as the bare bands' conductivity masses, averaged over each edge's carriers at 300 K", "program": "The DFT code and BoltzTraP2 26.3.1", "known_error": "We have no test on bands as narrow as its holes', whose masses depend strongly on the functional, and whose real carriers often hop as small polarons, while in our tests the electrons' masses of 12 semiconductors were 8% off HSE06's."}, "notes": ["The distance to the next band is the least at one k-point, among the states within 0.1 eV of the edge.", "The remaining notes are on the crystal's structure and ground state.", "A real form can lie above another if it is made at high pressure or temperature. DFT can also misrank two forms, as r²SCAN puts rutile above anatase, and hcp Co above bcc.", "The gap in r²SCAN is typically 20 to 30% too narrow, by our tests."], "caution": "The crystal's structure or ground state is in some doubt; see the notes after the results.", "values": {"electron_mass_mₑ": 0.58, "electron_density_of_states_mass_mₑ": 0.58, "effective_density_of_conduction_states_at_300_K_per_cm3": 1.1e+19, "conduction_bottom_at": "Γ", "distance_to_the_next_conduction_band_eV": 1.45, "hole_mass_mₑ": 6.3, "hole_density_of_states_mass_mₑ": 22, "effective_density_of_valence_states_at_300_K_per_cm3": 2.5e+21, "valence_top_at": "L", "distance_to_the_next_valence_band_eV": 0.0}, "structure": {"cell": {"a": 7.895}, "sites": [["Cs", "4a", 0, 0, 0], ["Cl", "4b", 0.5, 0.5, 0.5], ["O", "16e", 0.3939, 0.3939, 0.3939]], "relaxed_in": "r²SCAN", "starting_structure": "a calculated one from the Materials Project"}, "ground_state": {"method": "r²SCAN", "program": "dft", "energy_above_hull_meV_per_atom": 32, "magnetic_order": "none"}, "notes_on_the_results": {"notes": ["The valence band comes within 0.02 eV of its top at Γ too.", "The remaining notes are on the crystal's structure and ground state.", "Another structure of this formula, one from the Materials Project in space group Pnma, lies 15 meV per atom below the crystal."]}, "run_times": {"this_property": ["r²SCAN single point with band energies, 6 runs (6 atoms, 4×4×4 k-mesh): from 5 s (bands at 1 k-point) to 20 s (bands at 320 k-points) on 4 vCPUs (AMD EPYC), summing to 66 s.", "BoltzTraP2, band interpolation and Boltzmann transport (6 atoms, 4 bands, 138 irreducible k-points): 7 s on 4 vCPUs (AMD EPYC).", "Together these used 4.9 vCPU-minutes."]}}